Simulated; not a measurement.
{"formula": "Ca4HoO(BO3)3", "space_group": "Cm", "property": "band gap under pressure", "method": {"name": "r²SCAN, from cells of slightly less and more volume with the shape and atoms relaxed, at 0 K", "program": "our DFT code", "known_error": "In our tests of r²SCAN on nine mostly stiff crystals without moments, the gap's dE/d ln V was on average 1.0 eV from the measured one and its dE/dP 7 meV per GPa, though a soft crystal's error per GPa can be many times that; none of those tests used our PAW files with 4f in the core."}, "notes": ["With 4f held in the core, the band edges are those of the other electrons, and the real crystal may have a 4f level between them.", "The remaining notes are on the crystal's structure and ground state.", "Ho is calculated as trivalent, with its 4f electrons held in the core, so their moment and levels are left out. Its PAW file is pslibrary's, regenerated with an added f projector that was set by agreement with VASP.", "The gap in r²SCAN is usually too narrow, but the 4f levels that are left out, above all Pr's and Tb's, can really lie inside a wide gap, and make the real one narrower still."], "structure": {"cell": {"a": 8.05, "b": 15.956, "c": 3.514, "beta": 101.18}, "sites": [["Ca", "4b", 0, 0.1119, 0], ["Ca", "4b", 0.1198, 0.317, 0.324], ["Ho", "2a", 0.3619, 0, 0.6757], ["B", "2a", 0.7306, 0, 0.3717], ["B", "4b", 0.3078, 0.1936, 0.7534], ["O", "2a", 0.1912, 0, 0.0971], ["O", "2a", 0.556, 0, 0.2751], ["O", "4b", 0.1487, 0.1731, 0.5569], ["O", "4b", 0.3172, 0.4253, 0.42], ["O", "4b", 0.331, 0.2679, 0.9529], ["O", "4b", 0.4432, 0.14, 0.7471]], "relaxed_in": "r²SCAN", "starting_structure": "a calculated one from the Open Quantum Materials Database"}, "values": {"gap_slope_with_pressure_meV_per_GPa": 52.5, "gap_slope_with_log_volume_eV": -5.83, "least_direct_gap_slope_with_log_volume_eV": -5.83, "hydrostatic_bulk_modulus_GPa": 111}, "ground_state": {"method": "r²SCAN", "program": "our DFT code", "energy_above_hull_meV_per_atom": 5, "band_gap_eV": 5.13, "magnetic_order_without_4f_moments": "none"}, "notes_on_the_results": {"notes": ["With 2% less and more volume (steps of 0.02 in ln V), and the shape and atoms relaxed, the pressure changes by +2.32 and −2.12 GPa, which is a bulk modulus of 111 GPa. Each 1% of volume changes a by 0.31%, b by 0.33% and c by 0.38%, and the angles too.", "The r²SCAN gap changes by +116 meV when squeezed and by −117 meV when stretched, so dE/d ln V is −5.83 eV and dE/dP is 52.5 meV per GPa.", "The gap stays direct, so the least direct gap has nearly the same slope."]}, "run_times": {"this_property": ["Our DFT code, r²SCAN relaxation in a fixed cell, 7 runs (18 atoms, 192 k-points): from 26 s (3 steps) to 60 s (5 steps) on 16 vCPUs (AMD EPYC), summing to 4.5 min.", "Our DFT code, r²SCAN single point with band energies, 3 runs (18 atoms, 48 k-points): from 12 s to 15 s (both of those: bands at 51 k-points) on 16 vCPUs (AMD EPYC), summing to 40 s.", "Together these used 82 vCPU-minutes."]}}